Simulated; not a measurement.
{"formula": "Tl2CuZnF6", "space_group": "I4/mmm", "property": "magnetic ordering temperature, exchange couplings and magnons", "method": {"name": "r²SCAN+U (U = 3 eV on Cu) fit to collinear orders' energies, with a classical Monte Carlo", "program": "The DFT code and UppASD 6.0.2", "known_error": "Our tests had too few crystals with such spins to give its error."}, "notes": ["The couplings are from the energies of collinear orders, with the relaxed crystal held. 14 runs were made, in cells of up to 40 atoms. The k-meshes have 16 to 36 points.", "The Curie–Weiss temperature is much rougher than an ordering temperature, and can have the wrong sign where couplings compete.", "With the same couplings, quantum spins S would have mean-field and Curie–Weiss temperatures (S + 1)/S times as large as these classical ones.", "With a U the couplings and magnons may still be too strong. Classical spins order too low, which can hide that in the temperature.", "The values leave out spin–orbit coupling.", "The remaining notes are on the crystal's structure and ground state.", "In our tests on five chlorides and bromides, the gap in r²SCAN with a U was up to 1.5 eV too narrow. We have tested no fluoride, whose gap may be several eV too narrow.", "r²SCAN+U can choose the wrong magnetic order, or give one to a crystal that really has none.", "Where Cu is beyond divalent, the gap and the moments can be false: r²SCAN with a U gave both to LaCuO₃, whose films are paramagnetic metals (Wang et al., arXiv:2504.07369, 2025)."], "caution": "Some of these results are doubtful; see the notes after them.", "values": {"neel_temperature_K": null}, "structure": {"cell": {"a": 5.71, "c": 8.738}, "sites": [["Tl", "4d", 0, 0.5, 0.25], ["Cu", "2a", 0, 0, 0], ["Zn", "2b", 0, 0, 0.5], ["F", "4e", 0, 0, 0.2763], ["F", "8h", 0.2391, 0.2391, 0]], "relaxed_in": "r²SCAN+U (U = 3 eV on Cu)", "starting_structure": "a calculated one from the Alexandria database"}, "ground_state": {"method": "r²SCAN+U", "program": "dft", "energy_above_hull_meV_per_atom": 5, "magnetic_order": "antiferromagnetic"}, "notes_on_the_results": {"notes": ["Without a U, this fit gave KCuF₃ five times its measured temperature, so with spins on Cu none of the figures below is given as a value.", "They are fitted to E = −Σ J e·e over pairs of unit vectors, so a positive J favours parallel spins. There are 4 couplings, out to 8.7 Å, which take in those of longer bonds. Of the couplings, 1 is too small to tell from none, and taken as none. The fit misses the energies by 0.00 meV per spin, where those energies span 2.9 meV per spin. The spins are Cu 1.0 μB, by the orders' net moments.", "The chief couplings in meV, each with the first atom's number of such neighbours and how their spins lie: Cu–Cu −0.65 (4 at 5.71 Å, opposed), +0.07 (8 at 5.95 Å, half opposed), −0.01 (4 at 8.07 Å, parallel).", "All of one atom's couplings add up to: Cu +2.59 meV. In such a sum each counts as positive where it favours this order. In the model, parallel spins lie 2.3 meV per spin above this order, with the structure held.", "In the model this order is stable against every small turn, so no spiral, canting or other order lies lower.", "In a classical Monte Carlo (UppASD) it orders at 4.1 K, against 10 K in mean field. In one direction its order has next to no stiffness, since its layers or chains are hardly coupled or since couplings cancel, and a lone layer or chain of such spins never quite orders. So the Monte Carlo's figure is only an estimate: the temperature at which the order spreads across the finite sample that was simulated, or across one of its layers. Whether and where the real crystal orders would depend on its anisotropy and on quantum fluctuations, which are left out. The Curie–Weiss temperature is −8.1 K for these classical spins.", "Magnons, by UppASD's linear spin-wave theory without anisotropy: their band is 5.7 meV wide, and long waves travel at 3.2 km/s in the fastest direction. The long waves' speed in the slowest direction couldn't be settled."]}, "run_times": {"this_property": ["r²SCAN+U single point, 10 runs (spin-polarised): from 16 s (20 atoms, 36 k-points) to 48 s (40 atoms, 16 k-points) on 4 vCPUs (Intel Xeon), summing to 5.2 min.", "r²SCAN+U single point, 4 runs (40 atoms, 16 k-points, spin-polarised): 10 to 30 s each on 16 vCPUs, summing to 64 s.", "UppASD, classical Heisenberg Monte Carlo temperature scan with the model's ground state and spin waves (2 spins and 16 couplings per cell, supercells of some thousands of spins): 23 s on 16 vCPUs (Intel Xeon).", "Together these used 44 vCPU-minutes."]}}